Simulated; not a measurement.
{"material": "A free film of cubic (Fm-3m) ZrO2 with (110) faces, 8 layers of cations thick, at its crystal's own lattice, with 2 × (H2O taken up) on each face of the cell", "series": ["A free film of cubic (Fm-3m) ZrO2 with (110) faces, 8 layers of cations thick, at its crystal's own lattice, with both faces ended alike. What changes is the ending.", "A free film of ZrO2 with faces that come from the fluorite cube's {110}, 8 layers of cations thick, at its crystal's own lattice, with 2 × (H2O taken up) on each face of the cell. What changes is the phase and its face.", "A free film of a compound in the phase cubic (Fm-3m) with (110) faces, 8 layers of cations thick, at its crystal's own lattice, with 2 × (H2O taken up) on each face of the cell. What changes is the compound.", "A free film of cubic (Fm-3m) ZrO2 with (110) faces, 8 layers of cations thick, at its crystal's own lattice, with n × (H2O taken up) on each face of the cell. What changes is the number n."], "method": "Plane-wave PAW DFT in VASP 6.6.1, with static nuclei and a 600 eV cutoff, on a neutral periodic film of Zr16O36H8 with 14 Å of vacuum and a dipole correction. It was cut from the crystal's r²SCAN+rVV10 structure (indexed on a cell of 5.080, 5.080 and 5.080 Å at 90.0°, 90.0° and 90.0°), with a face of 5.080 × 7.184 Å at 90.0°. Energies are on a 2×1 k-mesh that is shifted off Γ. Levels are on a 2×2 one with Γ, which can miss a band's edge, and so are HSE06's energies, as differences from r²SCAN+rVV10's. One-shot HSE06 is HSE06's energy and levels on r²SCAN+rVV10's orbitals, without self-consistency. There is no vibrational energy, substrate or electrode. The learned potential PET-MAD, with an electrostatic term of ours, relaxed 543 arrangements of a face on 1 cut of the crystal, with the inside held, and then 96 whole films. It also relaxed 2 starts made from the forms that like films take at another thickness or strain, in a smaller cell or in a like compound. With steps from PET-MAD, r²SCAN+rVV10 relaxed 9 structures, and this is the lowest. The others ended +0.17, +0.26, +0.26, +0.47, +0.48, +0.58, +0.84 and +0.84 eV from it. One that only DFT keeps may have little or no barrier against leaving its phase. No larger cell was searched, and no other phase unless this film or a like one fell into it. Every atom was free, with no symmetry. The other functionals' values are single points on that structure and on its crystal's. By our own marks, a film keeps its phase if at most a twentieth of its middle layers' bonds break, as few are new, and as vectors they lie within 0.11 Å of the crystal's on average. A bond that moves by over 1.2 Å counts as broken.", "known_errors": ["r²SCAN+rVV10's adsorption energies of water, with no vibrations, against 10 heats measured on oxides' powders: 39% off on average (our mark is 25%), and 10 are too large in size; the changes between them are 59% off (mark 50%), and 26 of 33 go the right way. This missed our marks.", "r²SCAN+rVV10's adsorption energies of water and ammonia, with no vibrations, against 6 from thermal desorption off single faces of TiO2 and MgO: 24% off on average (our mark is 25%), and 5 are too large in size; the changes between them are 40% off (mark 50%), and 6 of 6 go the right way. This met our marks.", "r²SCAN+rVV10's surface energies with water, against 7 measured on powders: 62% off on average (our mark is 25%), and 0 are too large in size; the changes between them are 92% off (mark 50%), and 13 of 17 go the right way. This missed our marks.", "The crystals' ionisation energies in HSE06, one-shot or self-consistent, against 9 from photoemission on oxides and GaN: 7% off on average (our mark is 10%), and 3 are too large in size; the changes between them are 71% off (mark 50%), and 24 of 27 go the right way. This missed our marks.", "A search with twice the effort, from another seed, found a lower form, by over 0.02 J/m², in 3 of 34 films with an ending or moved ions that keep their phase. The largest gain was 0.09 J/m², or 8% of their mean surface energy.", "The records give the forms so found, but a film with no such start may have missed as much.", "With hydrogen on the faces, the levels depend on which of several nearly tied arrangements is lowest. In 33 of our first 94 watered films with several forms, those within 0.1 eV of each other differed by over 0.5 eV in the vacuum's step, and by up to 1.9 eV, or 30% of an ionisation energy.", "In PBEsol, Quantum ESPRESSO's energies for each area differ from VASP's by 1.1% on average, in 82 of our bare films.", "On average over the 319 of our bare ZrO2 films that had both, one-shot HSE06 differs from self-consistent HSE06 by 0.2% in the energy for each area, +0.05 eV (+0.6%) in the ionisation energy and +0.12 eV (+2.4%) in the gap."], "doubts": ["Some of these results are doubtful; see the notes after them."], "thickness_at_the_crystal's_density_nm": 1.44, "r²SCAN+rVV10_phase": "Of the 96 bonds that its middle has as cut, it has broken 12, and it has made 0 new. As vectors they lie 0.58 Å from the crystal's. The coordination there is 6.7. So it has left its phase, as it was cut. Of the compound's crystals that we calculated, each turned and strained to fit, the nearest to its middle is polar orthorhombic (Pca2₁), with the atoms a root-mean-square 0.07 Å off, and the next is non-polar orthorhombic (Pbcn), at 0.36 Å.", "energies": {"about": "The film's energy over that of its crystal and the gases, for the area of its two faces, so it's their mean. The cell takes up 4 H2O, as free molecules at 0 K.", "excess_energy_J_per_m2": {"r²SCAN+rVV10": -0.082, "r²SCAN": -0.243, "PBEsol": -0.242, "LDA": -0.253, "one-shot HSE06": -0.237}, "the_compound's_usual_phase": "monoclinic (P2₁/c)", "the_film's_energy_over_that_phase's_crystal_and_the_gases_meV_per_cation": {"r²SCAN+rVV10": 114.7, "r²SCAN": 98.5, "PBEsol": 74.4, "LDA": 22.9, "one-shot HSE06": 107.0}, "its_own_crystal's_part_of_that_meV_per_cation": {"r²SCAN+rVV10": 138.1, "r²SCAN": 167.6, "PBEsol": 143.3, "LDA": 94.9, "one-shot HSE06": 174.4}, "coverage": "5.48 × (H2O taken up) per nm²", "energy_of_the_change_from_the_bare_film_eV": {"for": "each (H2O taken up)", "r²SCAN+rVV10": -1.856, "r²SCAN": -1.726, "PBEsol": -1.637, "LDA": -1.965, "one-shot HSE06": -1.604, "methods_agree_on_the_sign": "yes"}}, "r²SCAN+rVV10_stress": {"about": "The film's stress beyond its crystal's, as the mean of its two faces. It's positive where a face would shrink, and x is along the cell's first axis.", "excess_stress_N_per_m": {"xx": -2.4, "yy": -3.91, "xy": -0.04}}, "levels_eV": {"the_top's_vacuum_over_the_bottom's": {"r²SCAN+rVV10": 0.02, "r²SCAN": 0.02, "PBEsol": 0.02, "LDA": 0.02}, "about_the_edges": "Against the vacuum beside each face. The film's own edges are its last filled and first empty levels, wherever in the film they lie.", "the_film's_own_edges": {"r²SCAN+rVV10": {"top": {"ionisation_energy": 6.19, "electron_affinity": 1.7}, "bottom": {"ionisation_energy": 6.18, "electron_affinity": 1.69}, "gap": 4.49}, "one-shot HSE06": {"top": {"ionisation_energy": 6.95, "electron_affinity": 1.23}, "bottom": {"ionisation_energy": 6.94, "electron_affinity": 1.22}, "gap": 5.72}}}, "r²SCAN+rVV10_structure": {"about": "Coordinations are Hoppe's effective ones, with their weighted bond lengths. An anion's charge is Bader's, with its hydrogens'. A face's anions are those down to 1.2 Å under its outer layer of cations.", "space_group_within_0.05_A": "P2_1", "its_cut_leaves_two_like_faces": true, "the_crystal": {"coordination": 8.0, "bond_A": 2.2, "bader_charge_e": 2.71, "anions": ["8 O on 4 cations at 2.20 Å, -1.36 e"]}, "layers_of_cations_from_the_top": {"coordination": [6.4, 6.5, 6.8, 6.7, 6.7, 6.8, 6.6, 6.4], "bond_A": [2.119, 2.135, 2.138, 2.139, 2.139, 2.138, 2.135, 2.119], "bader_charge_e": [2.66, 2.68, 2.68, 2.68, 2.68, 2.68, 2.68, 2.66]}, "spacings_between_them_A": [1.531, 2.098, 1.613, 2.063, 1.612, 2.099, 1.53], "their_changes_from_the_crystal's_percent": [-14.8, 16.8, -10.2, 14.9, -10.2, 16.9, -14.8], "each_face's_anions_and_any_foreign_ones_inside": {"top": ["4 O on 3 cations at 2.10 Å, -1.31 e", "1 OH on 1 cation at 2.09 Å, -0.71 e", "1 OH on 2 cations at 2.28 Å, -0.72 e", "1 OH2 on 1 cation at 2.25 Å, +0.02 e"], "bottom": ["4 O on 3 cations at 2.10 Å, -1.31 e", "1 OH on 1 cation at 2.09 Å, -0.71 e", "1 OH on 2 cations at 2.28 Å, -0.72 e", "1 OH2 on 1 cation at 2.25 Å, +0.02 e"]}, "cell_A": [[5.08, 0.0, 0.0], [0.0, 7.184, 0.0], [0.0, 0.0, 32.0]], "fractional_positions": {"H": "0.5586 0.2918 0.7818; 0.3860 0.5671 0.7621; 0.1399 0.6999 0.7540; 0.8067 0.5344 0.7294; 0.3078 0.7150 0.2707; 0.6415 0.5489 0.2457; 0.8872 0.6824 0.2379; 0.0593 0.9575 0.2182", "O": "0.3301 0.7009 0.7586; 0.5176 0.3612 0.7570; 0.8342 0.6421 0.7117; 0.2255 0.0203 0.7065; 0.7133 0.0091 0.6996; 0.3249 0.5099 0.6830; 0.8243 0.3089 0.6668; 0.2287 0.8047 0.6401; 0.7273 0.7725 0.6392; 0.3145 0.1943 0.6370; 0.2288 0.5092 0.5926; 0.8269 0.1043 0.5925; 0.7319 0.4850 0.5883; 0.3340 0.9873 0.5645; 0.8380 0.7825 0.5504; 0.2283 0.2833 0.5263; 0.3436 0.6591 0.5235; 0.7268 0.2645 0.5222; 0.2270 0.9852 0.4778; 0.8436 0.5906 0.4765; 0.7284 0.9664 0.4737; 0.3382 0.4672 0.4495; 0.8340 0.2624 0.4355; 0.2319 0.7647 0.4117; 0.3271 0.1452 0.4075; 0.7288 0.7405 0.4075; 0.8145 0.0552 0.3630; 0.2274 0.4771 0.3609; 0.7287 0.4449 0.3600; 0.3246 0.9406 0.3331; 0.8247 0.7397 0.3169; 0.2133 0.2404 0.3004; 0.7256 0.2295 0.2935; 0.3345 0.6074 0.2884; 0.0178 0.8882 0.2430; 0.8318 0.5484 0.2414", "Zr": "0.4699 0.2441 0.6976; 0.4665 0.7872 0.6945; 0.9725 0.0319 0.6508; 0.9869 0.5446 0.6456; 0.4818 0.7411 0.5848; 0.4756 0.2573 0.5804; 0.9764 0.5142 0.5340; 0.9766 0.0308 0.5305; 0.4767 0.2189 0.4695; 0.4763 0.7356 0.4661; 0.9758 0.9924 0.4196; 0.9817 0.5087 0.4152; 0.4868 0.7049 0.3544; 0.4725 0.2177 0.3492; 0.9667 0.4625 0.3056; 0.9699 0.0054 0.3024"}}, "notes_on_the_results": {"doubts": ["This film has left the phase that it was cut from, so its values are those of what it became, and its energy for each area isn't that phase's surface energy. ", "The bare film leaves this phase, so the energy of the change from it includes that, and is only rough. "]}, "run_times": ["a crystal's r²SCAN+rVV10 relaxation in VASP, with steps from PET-MAD, 2 runs (12 atoms): 330 to 446 s each on 8 vCPUs (Intel Xeon).", "a search of the faces with the learned potential PET-MAD, 5 runs (48 to 60 atoms): 288 to 804 s each on 16 vCPUs (AMD EPYC, Intel Xeon).", "a film's r²SCAN+rVV10 relaxation in VASP, with steps from PET-MAD, 22 runs (48 to 60 atoms): 250 to 2,307 s each on 16 vCPUs (AMD EPYC, Intel Xeon).", "relaxations with the learned potential PET-MAD, 4 runs (48 to 60 atoms): 96 to 128 s each on 8 vCPUs (AMD EPYC, Intel Xeon).", "a film's single points in VASP, in r²SCAN+rVV10, r²SCAN, PBEsol and the LDA, with Bader's charges by critic2, 2 runs (48 to 60 atoms): 466 to 925 s each on 16 vCPUs (AMD EPYC, Intel Xeon).", "a film's one-shot HSE06 single point in VASP, after one in r²SCAN+rVV10, 2 runs (48 to 60 atoms): 606 to 1,328 s each on 16 vCPUs (AMD EPYC).", "a crystal's single points in VASP, in r²SCAN+rVV10, r²SCAN, PBEsol and the LDA, with Bader's charges by critic2, 2 runs (12 atoms): 159 to 314 s each on 8 vCPUs (AMD EPYC).", "a crystal's one-shot HSE06 single point in VASP, after one in r²SCAN+rVV10, 3 runs (12 atoms): 183 to 197 s each on 8 vCPUs (AMD EPYC).", "a crystal's r²SCAN+rVV10 relaxation in VASP, with steps from PET-MAD, 10 runs (12 to 24 atoms): 274 to 1,537 s each on 16 vCPUs (AMD EPYC, Intel Xeon).", "a crystal's single points in VASP, in r²SCAN+rVV10, r²SCAN, PBEsol and the LDA, with Bader's charges by critic2 (12 atoms): 179 s on 16 vCPUs (AMD EPYC).", "a film's HSE06 single point in VASP, after one in r²SCAN+rVV10 (48 atoms): 6,818 s on 32 vCPUs (AMD EPYC).", "a crystal's HSE06 single point in VASP, after one in r²SCAN+rVV10 (12 atoms): 1,353 s on 32 vCPUs (Intel Xeon).", "a molecule's r²SCAN+rVV10 relaxation in VASP, and its single points in the other functionals (3 atoms): 457 s on 16 vCPUs (AMD EPYC)."]}